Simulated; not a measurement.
{"series": "Guests put into the same voids of amorphous TaN, in which only the guest changes", "guest": "Be", "host": "amorphous TaN", "what": "One extra Be atom, put in turn into each cell's roomiest void and the roomiest that lies 4.5 Å or more from that, and the lowest way that was found out of the place in which it comes to rest. That can be the site of a host atom, which it has pushed away. These are single hops, often uphill or with neighbours moving too, and not a path across the film.", "method": "Plane-wave PAW DFT in our DFT code, in neutral cells at the host's own lattice, with a Gaussian smearing of 0.1 eV and no vibrational terms. r²SCAN relaxed the atoms to about 0.025 eV/Å, and ran climbing-image elastic bands to 0.06, at the one k-point (¼, ¼, ¼) and without the program's default test that a top has only one unstable direction. Its energies are single points with a search for lower electronic states, on a shifted 2×2×2 mesh, with a smooth cutoff centred on 510 eV, and are extrapolated to no smearing. PBEsol and RPBE have the same structures, scaled to the host's volume in that functional, with no relaxation or search of their own, so a very low barrier can come out negative. They start from r²SCAN's state, or for a foreign guest from V to Ni afresh, with a moment on it.", "search": "The learned potential PET-MAD-S 1.6 let the guest fall, up to six times, to any lower state that it found within 2 Å or behind a barrier under 0.3 eV. It then pulled it in up to 16 directions until it rested in a well 2 Å or more away, and relaxed up to six of those paths. r²SCAN ran up to four of the lowest. From r²SCAN's start, another learned potential then made bands to up to 32 points around the guest, and r²SCAN ran up to three of the lowest. Where r²SCAN met a lower start, both searches proposed again from there, for up to six rounds in all. r²SCAN's lowest band from the last start that moves the guest 1.8 Å or more is given, with any that ends in a well preferred.", "definitions": "The solution energy is the cell's with the guest, less the host's and that of an atom of the guest's element. Where the host relaxed to a lower state once the guest was taken out, that state is the reference (host_settled_by_eV). The barrier is the path's top over its start, and the top over the element is the sum of those two. Any settling of the glass along the path counts in its top and end. An element's reference is its crystal, relaxed in each functional: hexagonal close-packed Be. A rate is (kT/h) exp(−barrier/kT), with that prefactor assumed, for a guest that is already at the start. It ignores the hop back, and so is no rate of diffusion. Neighbours lie within 0.45 Å of the sum of the two covalent radii. Charges and volumes are Bader's, and are null where the program warned of unstable basins at or beside the guest, and for Be, whose charges proved erratic. Moments are Hirshfeld's, and in a host that is otherwise no magnet a small one on the cell alone may be an artefact. atoms_near lists those within 3.6 Å of the guest, by their x, y and z from it in Å. band is at the one k-point, and gives each image's distance of the guest from its start in Å, and its energy in eV. Of the other bands, an unfinished one was usually stopped as too high, so its top is no saddle, and one to no well ends under 0.05 eV below its top. band's_warnings are the program's own codes. estimated_change_at_a_relaxed_volume_eV comes from the pressures and the bulk modulus, and isn't included in any value.", "lab_check": "This missed its check. It rests on three loose measurements of Cu's activation energy, with a mark of 25% on average. The last probably includes the energy of solution, and our mean top over the element is 58% under it. We found no value that we could use for amorphous Ta–N, Ta–Si–N, Ti–Si–N, W–N or a carbide. In 32 scored cases in metallic glasses the same barrier was on average 53% off, and too low in all. So these single hops' barriers and rates shouldn't be taken for those of long-range diffusion. No solution energy was checked.", "known_errors": "Sites differ, so in nitrides and carbides a case's mean solution energy has a standard error of about 0.24 eV (34% of its typical size), and its mean barrier one of 0.23 eV (18%). In other hosts those are 0.16 eV (26%) and 0.18 eV (16%). A missed path leaves a barrier too high, and a missed site leaves a solution energy too high and usually its barrier too low. A settling of the glass that no run exposed counts as binding, and leaves a solution energy too low. The later rounds of the search lowered the first round's top by over 0.1 eV in 161 of 791 voids. In 5% of hops the motion across the top is chiefly the host's, so the barrier of the guest's own step may differ. In 15 cases, a search twice as hard from another seed moved 90 solution energies by a mean of 0.24 eV (31% of their mean size): 22 down and 14 up by over 0.1 eV, and at worst by 2.0. It moved 88 barriers by a mean of 0.29 eV (22% of their mean size): 22 down and 24 up by over 0.1 eV, and at worst by 2.5. It moved those 15 cases' mean barriers by a mean of 0.16 eV (12% of their mean size). Going from the one k-point to the mesh moved 1309 barriers of voids and vacancies by a mean of 0.05 eV (5% of their mean size), and a 3×3×3 mesh then moved 16 voids' barriers by a mean of 0.02 eV (1% of their mean size). VASP's r²SCAN, on the same structures, differed from 23 barriers by a mean of 0.005 eV (0.5% of their mean size). The test of a top's order left 13 voids' barriers unchanged, 12 of them in metallic glasses. Three more, in trial cells of nitrides, gave no comparison, as the repeat found a lower start. No larger cell was tried.", "the_host": {"cells": "3 periodic cells with no surface, chosen from four or five for a low energy and no strong Bragg peak, though so small a cell can be partly ordered or demixed. Learned potentials quenched them from the melt (NEP89, under 1 GPa, at about 600 K/ps; PET-MAD-S 1.6 at about 300 K/ps), with springs to keep hot anions from pairing. The learned PET-MAD-S 1.6 annealed each briefly and kept whichever of 430 or more local disturbances, swaps of unlike atoms among them, lowered it, and r²SCAN relaxed it to about zero stress. Such a glass can still settle further, and a deposited film can be more porous, less pure or crystalline.", "atoms_in_a_cell": {"N": 56, "Ta": 56}, "in_r²SCAN_without_spin": {"density_g_cm3": 13.41, "one_cell's_rough_bulk_modulus_GPa": 250, "states_at_the_Fermi_level_per_eV_and_atom": 0.26, "mean_Bader_charges_e": {"N": -1.7, "Ta": 1.7}}}, "over_the_voids": {"solution_energy_eV": {"count": 6, "mean": {"r²SCAN": -0.37, "PBEsol": -0.63, "RPBE": -0.26}, "r²SCAN's_range": [-1.34], "r²SCAN's_standard_error": 0.28, "methods'_agreement_beyond_0.05_eV": {"on_each_member's_sign": {"agree": 5, "disagree": 0, "too_close_to_tell": 1}, "on_each_pair's_order": {"agree": 14, "disagree": 0, "too_close_to_tell": 1}}}, "barrier_eV": {"count": 6, "mean": {"r²SCAN": 1.26, "PBEsol": 1.24, "RPBE": 1.23}, "r²SCAN's_range": [0.7], "r²SCAN's_standard_error": 0.19, "methods'_agreement_beyond_0.05_eV": {"on_each_member's_sign": {"agree": 6, "disagree": 0}, "on_each_pair's_order": {"agree": 12, "disagree": 0, "too_close_to_tell": 3}}}, "top_over_the_element_eV": {"count": 6, "mean": {"r²SCAN": 0.88, "PBEsol": 0.61, "RPBE": 0.98}, "r²SCAN's_range": [-0.1, 1.31], "r²SCAN's_standard_error": 0.21, "methods'_agreement_beyond_0.05_eV": {"on_each_member's_sign": {"agree": 5, "disagree": 1}, "on_each_pair's_order": {"agree": 12, "disagree": 1, "too_close_to_tell": 2}}}}, "voids": [{"cell": 1, "solution_energy_eV": {"PBEsol": 0.15, "RPBE": 0.38}, "barrier_eV": {"r²SCAN": 0.97, "PBEsol": 0.99, "RPBE": 0.9}, "top_over_the_element_eV": {"r²SCAN": 1.31, "PBEsol": 1.13, "RPBE": 1.28}, "end_over_start_eV": {"r²SCAN": 0.61, "PBEsol": 0.6, "RPBE": 0.6}, "log10_of_the_hop's_rate_per_s": {"100 °C": {"r²SCAN": -0.2, "PBEsol": -0.4, "RPBE": 0.7, "spread": 1.1}, "400 °C": {"r²SCAN": 5.9, "PBEsol": 5.8, "RPBE": 6.4, "spread": 0.6}}, "host_settled_by_eV": {"r²SCAN": 0.24}, "in_r²SCAN": {"start's_distance_from_the_void_Å": 0.8, "at_the_start": {"neighbours": {"N": {"count": 1, "shortest_Å": 1.69, "mean_Å": 1.69}, "Ta": {"count": 6, "shortest_Å": 2.4, "mean_Å": 2.61}}, "charge_e": null, "moment_μB": 0.0}, "host_atoms_displaced_over_1_Å_at_the_start": {}, "rise_in_the_cell's_pressure_on_insertion_GPa": 0.33, "estimated_change_at_a_relaxed_volume_eV": {"solution_energy": -0.01, "barrier": -0.01}, "at_the_top": {"neighbours": {"N": {"count": 1, "shortest_Å": 1.97, "mean_Å": 1.97}, "Ta": {"count": 5, "shortest_Å": 2.49, "mean_Å": 2.72}}, "charge_e": null, "moment_μB": 0.0, "atoms_near": "N 1.22 -1.51 0.37; Ta 0.09 -2.08 -1.37; Ta 0.28 2.42 -0.65; Ta 2.56 -0.23 -0.83; N -1.38 -2.36 0.21; Ta -1.04 0.32 -2.53; N -2.68 0.21 0.71; N -1.05 2.43 1.07; N 1.03 -0.66 -2.63; Ta 0.54 1.93 2.37; Ta -2.52 1.82 -0.59; Ta -2.80 -1.27 -0.84; N -1.16 0.42 2.94; N 1.78 0.35 2.65; Ta -2.11 -1.30 2.04; N 1.77 2.57 0.74; Ta 0.05 -3.19 1.42; N -1.60 -1.82 -2.56; Ta 2.76 -1.28 1.84"}, "moving_most_across_the_top": "the guest", "at_the_end": {"neighbours": {"N": {"count": 2, "shortest_Å": 1.64, "mean_Å": 1.73}, "Ta": {"count": 7, "shortest_Å": 2.55, "mean_Å": 2.78}}, "charge_e": null, "moment_μB": 0.0}, "jump_Å": 2.18, "neighbours_left_behind": 5, "other_atoms_that_moved_over_1_Å": [], "band": [[0.0, 0.0], [0.3, 0.29], [0.7, 0.83], [1.0, 1.0], [1.4, 0.96], [1.8, 0.82], [2.2, 0.66]], "other_bands'_tops_eV": ["1.00", "1.00", "1.00", "1.00", "1.00", "1.29"], "moved_with_spin": false, "rise_in_the_cell's_pressure_from_start_to_top_GPa": 0.27}}, {"cell": 1, "solution_energy_eV": {"r²SCAN": -0.4, "PBEsol": -0.9, "RPBE": -0.38}, "barrier_eV": {"r²SCAN": 1.6, "PBEsol": 1.84, "RPBE": 1.54}, "top_over_the_element_eV": {"r²SCAN": 1.2, "PBEsol": 0.93, "RPBE": 1.17}, "end_over_start_eV": {"r²SCAN": 1.21, "PBEsol": 1.5, "RPBE": 1.2}, "log10_of_the_hop's_rate_per_s": {"100 °C": {"r²SCAN": -8.7, "PBEsol": -11.9, "RPBE": -7.9, "spread": 4.0}, "400 °C": {"r²SCAN": 1.2, "PBEsol": -0.6, "RPBE": 1.6, "spread": 2.2}}, "in_r²SCAN": {"start's_distance_from_the_void_Å": 0.3, "at_the_start": {"neighbours": {"N": {"count": 3, "shortest_Å": 1.72, "mean_Å": 1.76}, "Ta": {"count": 5, "shortest_Å": 2.55, "mean_Å": 2.74}}, "charge_e": null, "moment_μB": 0.0}, "host_atoms_displaced_over_1_Å_at_the_start": {}, "rise_in_the_cell's_pressure_on_insertion_GPa": -0.53, "estimated_change_at_a_relaxed_volume_eV": {"solution_energy": 0.0, "barrier": 0.0}, "at_the_top": {"neighbours": {"N": {"count": 3, "shortest_Å": 1.61, "mean_Å": 1.78}, "Ta": {"count": 5, "shortest_Å": 2.39, "mean_Å": 2.64}}, "charge_e": null, "moment_μB": 0.0, "atoms_near": "N 0.17 1.56 -0.33; N -1.13 -0.16 1.31; N 1.56 -0.32 1.18; Ta 0.19 1.43 1.90; N 1.12 -0.07 -2.17; Ta 0.36 -1.83 1.61; Ta -0.79 0.99 -2.22; N -0.75 -2.47 -0.08; Ta -0.06 -1.83 -1.94; N -2.42 0.97 -1.02; Ta 2.07 1.75 -1.50; Ta -3.11 0.39 0.77; N -1.75 -0.91 -2.75"}, "moving_most_across_the_top": "the guest", "at_the_end": {"neighbours": {"N": {"count": 3, "shortest_Å": 1.68, "mean_Å": 1.69}, "Ta": {"count": 5, "shortest_Å": 2.37, "mean_Å": 2.63}}, "charge_e": null, "moment_μB": 0.0}, "jump_Å": 3.29, "neighbours_left_behind": 6, "other_atoms_that_moved_over_1_Å": [], "band": [[0.0, 0.0], [0.8, 0.54], [1.4, 0.36], [1.5, 0.27], [1.5, 0.46], [1.6, 0.78], [2.4, 1.57], [3.2, 1.14], [3.3, 1.23], [3.3, 1.25]], "band's_warnings": ["neb_end_point"], "other_bands'_tops_eV": ["1.57", "2.34 (unfinished)", "2.13 (unfinished)"], "proposed_paths_that_gave_no_band": 1, "moved_with_spin": false, "rise_in_the_cell's_pressure_from_start_to_top_GPa": 1.18}}, {"cell": 2, "solution_energy_eV": {"r²SCAN": 0.31, "PBEsol": -0.01, "RPBE": 0.4}, "barrier_eV": {"r²SCAN": 0.7, "PBEsol": 0.65, "RPBE": 0.63}, "top_over_the_element_eV": {"PBEsol": 0.64, "RPBE": 1.02}, "end_over_start_eV": {"r²SCAN": -0.03, "PBEsol": 0.01, "RPBE": -0.11}, "log10_of_the_hop's_rate_per_s": {"100 °C": {"r²SCAN": 3.4, "PBEsol": 4.2, "RPBE": 4.4, "spread": 1.0}, "400 °C": {"r²SCAN": 7.9, "PBEsol": 8.3, "RPBE": 8.4, "spread": 0.5}}, "in_r²SCAN": {"start's_distance_from_the_void_Å": 2.5, "at_the_start": {"neighbours": {"N": {"count": 3, "shortest_Å": 1.68, "mean_Å": 1.72}, "Ta": {"count": 3, "shortest_Å": 2.37, "mean_Å": 2.56}}, "charge_e": null, "moment_μB": 0.0, "atoms_near": "N -0.21 -1.34 -1.00; N 1.37 1.03 -0.34; N -1.23 -0.08 1.23; Ta 2.16 -0.95 -0.21; Ta -1.99 1.67 0.22; Ta -2.35 -1.31 -0.10; Ta 0.91 2.92 -0.69; Ta -0.25 -3.15 0.12; N 2.70 -0.13 1.70; Ta 1.24 -1.35 2.64; Ta -0.94 0.98 2.95; N -1.26 2.63 -1.46; N 1.54 -2.70 1.06; N 2.28 -0.45 -2.36; Ta -1.62 -1.31 -2.78"}, "host_atoms_displaced_over_1_Å_at_the_start": {}, "rise_in_the_cell's_pressure_on_insertion_GPa": 0.11, "estimated_change_at_a_relaxed_volume_eV": {"solution_energy": 0.0, "barrier": 0.0}, "at_the_top": {"neighbours": {"N": {"count": 1, "shortest_Å": 1.7, "mean_Å": 1.7}, "Ta": {"count": 5, "shortest_Å": 2.38, "mean_Å": 2.66}}, "charge_e": null, "moment_μB": 0.0}, "moving_most_across_the_top": "the guest", "at_the_end": {"neighbours": {"N": {"count": 3, "shortest_Å": 1.69, "mean_Å": 1.76}, "Ta": {"count": 6, "shortest_Å": 2.56, "mean_Å": 2.67}}, "charge_e": null, "moment_μB": 0.0}, "jump_Å": 2.07, "neighbours_left_behind": 4, "other_atoms_that_moved_over_1_Å": [], "band": [[0.0, 0.0], [0.2, 0.22], [0.3, 0.6], [0.7, 0.71], [1.2, 0.49], [1.8, 0.26], [2.1, -0.06]], "other_bands'_tops_eV": ["0.71", "0.71", "0.74", "0.93 (unfinished)", "0.98 (unfinished)"], "moved_with_spin": false, "rise_in_the_cell's_pressure_from_start_to_top_GPa": 0.11}}, {"cell": 2, "solution_energy_eV": {"r²SCAN": -1.34, "PBEsol": -1.36, "RPBE": -1.08}, "barrier_eV": {"r²SCAN": 1.23, "PBEsol": 1.2, "RPBE": 1.21}, "top_over_the_element_eV": {"r²SCAN": -0.1, "PBEsol": -0.16, "RPBE": 0.13}, "end_over_start_eV": {"r²SCAN": 1.1, "PBEsol": 1.0, "RPBE": 1.05}, "log10_of_the_hop's_rate_per_s": {"100 °C": {"r²SCAN": -3.8, "PBEsol": -3.3, "RPBE": -3.5, "spread": 0.5}, "400 °C": {"r²SCAN": 3.9, "PBEsol": 4.2, "RPBE": 4.1, "spread": 0.3}}, "in_r²SCAN": {"start's_distance_from_the_void_Å": 3.0, "at_the_start": {"neighbours": {"N": {"count": 4, "shortest_Å": 1.67, "mean_Å": 1.79}, "Ta": {"count": 3, "shortest_Å": 2.66, "mean_Å": 2.76}}, "charge_e": null, "moment_μB": 0.0, "atoms_near": "N -0.70 0.12 1.50; N 1.23 1.11 -0.42; N -1.24 0.41 -1.23; N 0.59 -1.56 -1.04; Ta -2.39 1.03 0.55; Ta 1.43 -0.07 -2.28; N -0.94 2.76 0.33; Ta -0.34 2.38 -1.70; Ta 0.24 -3.11 0.30; Ta 1.22 2.82 0.79; Ta -1.50 -1.39 -2.43; Ta -1.63 -1.44 2.48; N 1.87 -2.42 1.40; Ta 3.26 1.08 -0.10; Ta 2.94 -1.76 -0.27; N -1.64 -3.03 1.05"}, "host_atoms_displaced_over_1_Å_at_the_start": {"Ta": 1}, "rise_in_the_cell's_pressure_on_insertion_GPa": 0.61, "estimated_change_at_a_relaxed_volume_eV": {"solution_energy": -0.01, "barrier": 0.01}, "at_the_top": {"neighbours": {"N": {"count": 2, "shortest_Å": 1.55, "mean_Å": 1.56}, "Ta": {"count": 4, "shortest_Å": 2.73, "mean_Å": 2.88}}, "charge_e": null, "moment_μB": 0.0}, "moving_most_across_the_top": "the guest", "at_the_end": {"neighbours": {"N": {"count": 3, "shortest_Å": 1.59, "mean_Å": 1.66}, "Ta": {"count": 3, "shortest_Å": 2.53, "mean_Å": 2.62}}, "charge_e": null, "moment_μB": 0.0}, "jump_Å": 2.27, "neighbours_left_behind": 6, "other_atoms_that_moved_over_1_Å": [], "band": [[0.0, 0.0], [0.4, 0.24], [0.8, 0.78], [1.1, 0.75], [1.4, 0.9], [1.9, 1.23], [2.3, 1.07]], "other_bands'_tops_eV": ["1.23", "2.86 (unfinished)", "2.87 (unfinished)"], "moved_with_spin": false, "rise_in_the_cell's_pressure_from_start_to_top_GPa": -0.47}}, {"cell": 3, "solution_energy_eV": {"r²SCAN": -0.97, "PBEsol": -1.19, "RPBE": -0.75}, "barrier_eV": {"PBEsol": 1.79, "RPBE": 1.92}, "top_over_the_element_eV": {"PBEsol": 0.61, "RPBE": 1.17}, "end_over_start_eV": {"PBEsol": 1.06, "RPBE": 1.04}, "log10_of_the_hop's_rate_per_s": {"100 °C": {"r²SCAN": -13.9, "PBEsol": -11.3, "RPBE": -13.0, "spread": 2.6}, "400 °C": {"r²SCAN": -1.7, "PBEsol": -0.3, "RPBE": -1.2, "spread": 1.4}}, "host_settled_by_eV": {"r²SCAN": 0.29}, "in_r²SCAN": {"start's_distance_from_the_void_Å": 1.5, "at_the_start": {"neighbours": {"N": {"count": 3, "shortest_Å": 1.66, "mean_Å": 1.67}, "Ta": {"count": 5, "shortest_Å": 2.61, "mean_Å": 2.78}}, "charge_e": null, "moment_μB": 0.0, "atoms_near": "N 0.26 -1.39 -0.87; N 0.62 1.31 -0.83; N -0.76 0.51 1.42; Ta 0.44 -0.04 -2.58; Ta -0.25 2.60 0.60; Ta 1.32 0.06 2.35; Ta 2.79 0.64 -0.51; N 2.56 -1.40 0.53; Ta 0.86 -2.79 0.73; N -3.14 -0.13 -0.65; N -1.11 -2.71 1.36; Ta -2.93 0.79 1.11; N -1.62 0.67 -2.87; Ta -1.44 -1.34 2.76; Ta 2.34 -1.93 -1.64; N -2.39 2.51 0.06; N 2.90 1.32 1.49"}, "host_atoms_displaced_over_1_Å_at_the_start": {}, "rise_in_the_cell's_pressure_on_insertion_GPa": -0.23, "estimated_change_at_a_relaxed_volume_eV": {"solution_energy": 0.02, "barrier": 0.05}, "at_the_top": {"neighbours": {"N": {"count": 2, "shortest_Å": 1.61, "mean_Å": 1.63}, "Ta": {"count": 5, "shortest_Å": 2.52, "mean_Å": 2.69}}, "charge_e": null, "moment_μB": 0.0, "atoms_near": "N 1.47 0.65 -0.14; N -0.55 -0.01 -1.56; N 0.16 -0.08 2.28; N -2.25 -0.80 0.16; N -1.42 1.83 0.83; Ta 0.77 1.92 1.45; Ta 1.45 -0.72 -1.96; N 1.64 -2.12 -0.23; Ta -2.30 1.00 -1.06; Ta -1.95 0.16 1.95; Ta -1.66 -1.86 -1.49; Ta 3.17 -0.36 0.56; Ta 2.29 2.16 -1.29; Ta -0.27 2.05 -2.83; N 0.14 -2.27 -2.76"}, "moving_most_across_the_top": "the guest", "at_the_end": {"neighbours": {"N": {"count": 3, "shortest_Å": 1.61, "mean_Å": 1.73}, "Ta": {"count": 6, "shortest_Å": 2.45, "mean_Å": 2.54}}, "charge_e": null, "moment_μB": 0.0}, "jump_Å": 2.52, "neighbours_left_behind": 5, "other_atoms_that_moved_over_1_Å": [], "band": [[0.0, 0.0], [0.1, 0.09], [0.1, 0.32], [0.4, 0.98], [0.9, 1.62], [1.4, 1.98], [1.9, 1.76], [2.5, 1.11]], "other_bands'_tops_eV": ["1.12 (to no well)", "1.12 (to no well)", "2.16 (unfinished)", "3.38 (unfinished)", "3.69 (unfinished)"], "moved_with_spin": false, "rise_in_the_cell's_pressure_from_start_to_top_GPa": -0.91}}, {"cell": 3, "solution_energy_eV": {"r²SCAN": -0.19, "PBEsol": -0.45, "RPBE": -0.12}, "barrier_eV": {"r²SCAN": 1.06, "PBEsol": 0.99, "RPBE": 1.2}, "top_over_the_element_eV": {"r²SCAN": 0.88, "PBEsol": 0.53, "RPBE": 1.08}, "end_over_start_eV": {"r²SCAN": 0.97, "PBEsol": 0.91, "RPBE": 1.11}, "log10_of_the_hop's_rate_per_s": {"100 °C": {"r²SCAN": -1.5, "PBEsol": -0.4, "RPBE": -3.4, "spread": 3.0}, "400 °C": {"r²SCAN": 5.2, "PBEsol": 5.8, "RPBE": 4.1, "spread": 1.7}}, "host_settled_by_eV": {"r²SCAN": 0.29}, "in_r²SCAN": {"start's_distance_from_the_void_Å": 1.7, "at_the_start": {"neighbours": {"N": {"count": 4, "shortest_Å": 1.64, "mean_Å": 1.76}, "Ta": {"count": 4, "shortest_Å": 2.33, "mean_Å": 2.58}}, "charge_e": null, "moment_μB": 0.0}, "host_atoms_displaced_over_1_Å_at_the_start": {}, "rise_in_the_cell's_pressure_on_insertion_GPa": 0.37, "estimated_change_at_a_relaxed_volume_eV": {"solution_energy": -0.03, "barrier": 0.1}, "at_the_top": {"neighbours": {"N": {"count": 2, "shortest_Å": 1.58, "mean_Å": 1.59}, "Ta": {"count": 6, "shortest_Å": 2.53, "mean_Å": 2.67}}, "charge_e": null, "moment_μB": 0.0, "atoms_near": "N -0.89 0.79 1.04; N 0.83 -0.72 -1.15; N 0.66 -1.72 1.29; Ta 2.40 -0.55 0.57; Ta -2.54 -0.55 0.13; Ta -0.82 -0.21 -2.49; N -0.29 1.75 -2.10; Ta 0.05 -0.26 2.74; Ta -1.46 2.29 -0.44; Ta -0.09 -2.71 -0.51; N -1.78 -1.69 -1.35; N 2.57 1.29 -0.64; Ta 0.43 2.53 1.82; Ta 2.42 0.07 -2.31"}, "moving_most_across_the_top": "the guest", "at_the_end": {"neighbours": {"N": {"count": 3, "shortest_Å": 1.61, "mean_Å": 1.67}, "Ta": {"count": 6, "shortest_Å": 2.45, "mean_Å": 2.67}}, "charge_e": null, "moment_μB": 0.0}, "jump_Å": 2.95, "neighbours_left_behind": 6, "other_atoms_that_moved_over_1_Å": ["N 1.1"], "band": [[0.0, 0.0], [0.9, 0.14], [1.1, 0.32], [1.4, 0.38], [1.8, 0.48], [2.6], [3.0, 0.85]], "other_bands'_tops_eV": ["1.23 (unfinished)", "1.34 (unfinished)", "1.57 (unfinished)", "1.58 (unfinished)", "1.59 (unfinished)"], "moved_with_spin": false, "rise_in_the_cell's_pressure_from_start_to_top_GPa": -1.92}}], "run_times": ["a search for paths on the learned potential PET-MAD-S 1.6 (113 atoms): 2,443 s on 16 vCPUs (Intel Xeon).", "r²SCAN relaxations and elastic bands in our DFT code, for a guest in a void, 19 runs (113 atoms): 32 to 124 s each on one H100.", "searches for saddles and their ends with a learned potential, and not DFT, 9 runs (113 atoms): 42 to 152 s each on one shared H100.", "a search for paths on the learned potential PET-MAD-S 1.6, 4 runs (113 atoms): 909 to 2,323 s each on 4 vCPUs (AMD EPYC, Intel Xeon).", "searches for lower electronic states, and single points in r²SCAN, PBEsol and RPBE, in our DFT code, 11 runs (112 to 113 atoms): 44 to 144 s each on one H100.", "r²SCAN relaxation of an element's crystal in our DFT code (2 atoms): 7 s on 8 vCPUs (AMD EPYC).", "PBEsol relaxation of an element's crystal in our DFT code (2 atoms): 6 s on 8 vCPUs (AMD EPYC).", "RPBE relaxation of an element's crystal in our DFT code (2 atoms): 6 s on 8 vCPUs (AMD EPYC).", "searches for lower electronic states, and single points in r²SCAN, PBEsol and RPBE, in our DFT code (112 atoms): 43 s on one H200."]}